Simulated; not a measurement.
{"formula": "Cs3Ag2ScCl8", "space_group": "P-3m1", "property": "band gap", "method": {"name": "HSE06, without phonons or spin–orbit coupling, but for the values that name the coupling", "program": "dft"}, "structure": {"cell": {"a": 7.162, "c": 9.923}, "sites": [["Cs", "1a", 0, 0, 0], ["Cs", "2d", "1/3", "2/3", 0.3695], ["Ag", "2d", "1/3", "2/3", 0.8059], ["Sc", "1b", 0, 0, 0.5], ["Cl", "2d", "1/3", "2/3", 0.0459], ["Cl", "6i", 0.1601, 0.8399, 0.6503]], "relaxed_in": "r²SCAN+rVV10", "starting_structure": "a calculated one from the Alexandria database"}, "values": {"band_gap_eV": 4.64, "gap_type": "direct", "valence_top_at": "M", "conduction_bottom_at": "M", "least_direct_gap_eV": 4.64, "band_gap_with_spin_orbit_eV": 4.59}, "ground_state": {"method": "r²SCAN+rVV10", "program": "dft", "energy_above_hull_meV_per_atom": 82, "band_gap_eV": 3.42, "magnetic_order": "none"}, "notes_on_the_results": {"notes": ["The conduction bands are as low at A, to within 0.01 eV.", "The gap with spin–orbit coupling is HSE06's, less the 0.05 eV that the coupling takes from the gap in r²SCAN on this structure."], "on_the_method": {"known_error": "In our tests on ten ionic halides to which it gave 4 to 6 eV, HSE06 was 1.1 to 2.6 eV narrower than the measured band gap."}}, "run_times": {"this_property": ["HSE06 single point with band energies (14 atoms, 18 k-points, bands at 4 k-points): 40 s on 16 vCPUs (Intel Xeon).", "r²SCAN single point, 2 runs (14 atoms): 15 s (36 k-points) and 18 s (108 k-points) on 4 vCPUs (Intel Xeon).", "r²SCAN single point with band energies, 2 runs (14 atoms, 36 k-points): 31 s (bands at 30 k-points) and 35 s (bands at 26 k-points) on 4 vCPUs (Intel Xeon).", "r²SCAN+SOC single point with band energies (14 atoms, 36 k-points, with a search for the band edges over many further k-points): 19 s on 16 vCPUs (Intel Xeon).", "Together these used 22 vCPU-minutes.", "Of these, the runs added for a study of the band edges with spin–orbit coupling (methods run: r²SCAN, r²SCAN+SOC) used 12 vCPU-minutes.", "A calculation may also rest on runs that weren't added for it."]}}